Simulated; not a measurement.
{"formula": "CdZn2O3", "space_group": "Cc", "property": "Seebeck coefficient against doping and temperature", "of": {"carriers": "electrons"}, "method": {"name": "Boltzmann equation at a constant relaxation time, on HSE06's bands with spin–orbit coupling, as our own script fitted them to its levels and r²SCAN's", "program": "The DFT code and BoltzTraP2 26.3.1", "known_error": "In our tests on 16 doped crystals with gaps under 1 eV in r²SCAN, it missed 66 measured coefficients by 20 μV/K in the median, and nine in ten by under 70."}, "notes": ["BoltzTraP2 interpolated the bands from 310 k-points that symmetry leaves distinct, and misses further points near the edges by about 1 meV.", "Each mass is that of one parabolic band with as many electrons and the same conductivity or Seebeck coefficient.", "The values without an axis are for grains of all orientations side by side. In so low a symmetry the axes are the conductivity's principal ones, which are found anew at each doping and temperature.", "While one sign of carrier conducts, the coefficient depends on how the relaxation time changes with energy, and not on its length. The second set of values has scattering in proportion to the density of states, which in doped crystals missed measurements by more, nearly always falling short, and sometimes had the wrong sign.", "The highest power factor is sought among the dopings of 10¹⁷ to 10²¹ per cm³ that give the coefficient the carriers' own sign, and leave the Fermi level within 0.5 eV of the gap.", "Doping only moves the Fermi level in the static crystal's bands, which is crude at 10²¹ per cm³. Phonon drag and polarons are left out, and whether the crystal can be so doped or so heated isn't calculated.", "The remaining notes are on the crystal's structure and ground state.", "The gap of an oxide of Zn, Cd, In or tetravalent Sn in r²SCAN is often half the real one."], "caution": "Some of these results are doubtful; see the notes after them.", "structure": {"cell": {"a": 5.761, "b": 10.081, "c": 5.713, "beta": 108.58}, "sites": [["Cd", "4a", 0, 0.0876, 0], ["Zn", "4a", 0.0004, 0.4176, 0.0068], ["Zn", "4a", 0.0017, 0.2558, 0.508], ["O", "4a", 0.0987, 0.4189, 0.3716], ["O", "4a", 0.1405, 0.2671, 0.8741], ["O", "4a", 0.1429, 0.0986, 0.403]], "relaxed_in": "r²SCAN", "starting_structure": "a calculated one from the Alexandria database"}, "values": {"net_doping_per_cm3": [1e+18, 1e+19, 1e+20, 1e+21], "seebeck_coefficient_microvolt_per_K": {"300 K": [-295, -123, -33, null], "600 K": [-387, -199, -65, null], "900 K": [-442, -250, -95, null]}, "seebeck_coefficient_with_scattering_by_density_of_states_microvolt_per_K": {"300 K": [-245, -85, -15, null], "600 K": [-333, -150, -32, null], "900 K": [-386, -195, -52, null]}, "seebeck_coefficient_by_axis_microvolt_per_K": {"best conducting": {"300 K": [-295, -123, -33, null], "600 K": [-387, -199, -65, null], "900 K": [-442, -250, -95, null]}, "second": {"300 K": [-295, -122, -33, null], "600 K": [-386, -198, -65, null], "900 K": [-442, -250, -95, null]}, "third": {"300 K": [-295, -123, -33, null], "600 K": [-387, -199, -65, null], "900 K": [-443, -250, -95, null]}}, "conductivity_over_relaxation_time_1e18_per_ohm_m_s": {"300 K": [0.13, 1.2, 10, null], "600 K": [0.12, 1.2, 10, null], "900 K": [0.11, 1.1, 9.8, null]}, "conductivity_over_relaxation_time_by_axis_1e18_per_ohm_m_s": {"best conducting": {"300 K": [0.13, 1.3, 10, null], "600 K": [0.12, 1.2, 10, null], "900 K": [0.12, 1.1, 9.9, null]}, "second": {"300 K": [0.13, 1.2, 10, null], "600 K": [0.12, 1.2, 10, null], "900 K": [0.11, 1.1, 9.8, null]}, "third": {"300 K": [0.12, 1.2, 10, null], "600 K": [0.12, 1.1, 9.8, null], "900 K": [0.11, 1.1, 9.6, null]}}, "fermi_level_above_the_conduction_band_bottom_eV": {"300 K": [-0.02, 0.07, 0.32, null], "600 K": [-0.1, 0.04, 0.31, null], "900 K": [-0.2, -0.01, 0.3, null]}, "conductivity_mass_in_electron_masses": {"300 K": [0.22, 0.23, 0.28, null], "600 K": [0.23, 0.24, 0.28, null], "900 K": [0.25, 0.25, 0.29, null]}, "seebeck_mass_in_electron_masses": {"300 K": [0.21, 0.22, 0.24, null], "600 K": [0.22, 0.22, 0.24, null], "900 K": [0.22, 0.23, 0.24, null]}, "highest_power_factor_over_relaxation_time_1e10_W_per_m_K2_s": {"300 K": 1.9, "600 K": 5.1, "900 K": 9.3}, "doping_at_that_power_factor_per_cm3": {"300 K": 9e+18, "600 K": 3e+19, "900 K": 5e+19}, "seebeck_coefficient_at_that_power_factor_microvolt_per_K": {"300 K": -130, "600 K": -134, "900 K": -133}, "gap_of_these_bands_eV": 1.72}, "ground_state": {"method": "r²SCAN", "program": "dft", "energy_above_hull_meV_per_atom": 47, "magnetic_order": "none"}, "notes_on_the_results": {"notes": ["The bands are r²SCAN's, corrected by a fit to HSE06's own levels at 40 k-points. Near the edges the fit misses a point that is left out of it by about 3 meV, on average.", "The bands have a gap of 1.72 eV, against a gap of 0.55 eV in r²SCAN with spin–orbit coupling.", "Within 0.3 eV of their bottom, the conduction bands have minima at Γ (one valley).", "A null Seebeck coefficient at one doping is where the Fermi level would lie over 0.5 eV beyond the gap, which wasn't calculated."]}, "run_times": {"this_property": ["r²SCAN+SOC single point with band energies, 8 runs (12 atoms, 5×5×5 k-mesh): from 22 s (bands at 5 k-points) to 48 s (bands at 93 k-points) on 16 vCPUs (AMD EPYC), summing to 4.1 min.", "Gaussian-process model of a hybrid's correction to the bands, 3 runs: 2 to 4 s each on 4 vCPUs (AMD EPYC), summing to 9 s.", "HSE06+SOC single point with band energies, 2 runs (12 atoms, 3×3×3 k-mesh, light settings): 2.1 min (bands at 12 k-points) and 3.2 min (bands at 18 k-points) on 16 vCPUs (AMD EPYC).", "BoltzTraP2, band interpolation and Boltzmann transport (12 atoms, 16 bands, 310 irreducible k-points): 15 s on 4 vCPUs (AMD EPYC).", "BoltzTraP2, band interpolation and search for valleys (12 atoms, 16 bands, 310 irreducible k-points): 9 s on 4 vCPUs (AMD EPYC).", "Together these used 2.6 vCPU-hours."]}}